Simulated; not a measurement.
{"formula": "MgNiCuGa", "space_group": "F-43m", "property": "optical response and colour of a metal", "method": {"name": "r²SCAN", "program": "dft", "known_error": "In our tests on 21 metals, its reflectance near 633 nm missed the measured one by 4 percentage points in the median, but by 19 to 28 in copper, TiN and AuAl₂, and in an earlier test by 38 in VN."}, "notes": ["The spectrum is that of independent particles, without local fields or spin–orbit coupling. The free electrons' damping isn't calculated, but taken as 0.1 eV. The transitions between bands are smeared by 0.1 eV, and their lifetimes, which would smooth peaks and dips, are left out.", "A reflectance is a flat surface's at normal incidence, and the colour is that of its mirror reflection in daylight. They and ε are means over polarisations. The film is free-standing and has that mean ε, and the sunlight is AM1.5G. The sphere is far smaller than the wavelength, and a value for a range is a mean over photon energy. The dip is the lowest clear local minimum from 390 to 750 nm, and its place is only rough.", "r²SCAN puts the filled d bands of Cu too high, so any transitions from them begin too low, in a true metal by some tenths of an eV.", "The lowest plasmon is taken as the first energy at which ε₁ rises through zero with an ε₂ under 2, or under 5 if that zero is sharp. The strongest peak of energy loss can lie far higher. Over 8 eV ε₁ often grazes zero, so the plasmon can be many eV wide, and another zero could have counted. Its energy hasn't been tested against measurement."], "structure": {"cell": {"a": 5.939}, "sites": [["Mg", "4a", 0, 0, 0], ["Ni", "4c", 0.25, 0.25, 0.25], ["Cu", "4d", 0.75, 0.75, 0.75], ["Ga", "4b", 0.5, 0.5, 0.5]], "relaxed_in": "r²SCAN", "starting_structure": "a calculated one from the Open Quantum Materials Database"}, "values": {"unscreened_plasma_energy_of_free_electrons_eV": 7.49, "lowest_plasmon_eV": 15.16, "interband_onset_eV": null, "reflectance_percent": {"450 nm": 56, "550 nm": 34, "633 nm": 41, "650 nm": 45}, "permittivity_at_633_nm": {"ε1": -1.3, "ε2": 7.1}, "dip_in_reflectance": {"wavelength_nm": 570, "reflectance_percent": 32}, "interband_ε2": {"0.5 eV": 29, "0.75 eV": 8.1, "1 eV": 4.2, "1.25 eV": 2.7, "1.5 eV": 4.2, "2 eV": 6.4, "3 eV": 16, "5 eV": 8.2}, "plasmonic_quality_−ε1/ε2_at_633_nm": 0.19, "colour_CIELAB": {"L*": 67, "a*": 9, "b*": -20, "C*": 22}, "sunlight_absorbed_by_an_opaque_piece_percent": 33, "daylight_through_a_10_nm_film_percent": 42, "absorption_of_a_small_sphere_in_water_um2_per_um3": {"400 to 700 nm": 17, "700 to 1350 nm": 7.1}, "mean_interband_ε2_from_800_to_2500_nm": 7.0}, "ground_state": {"method": "r²SCAN", "program": "dft", "energy_above_hull_meV_per_atom": 84, "magnetic_order": "none"}, "notes_on_the_results": {"notes": ["The mean ε₁ first rises through zero at 2.02 eV, but with an ε₂ of 7.1 that is too damped to count as a plasmon. The lowest zero that is sharp, or has little loss, is the plasmon at 15.16 eV.", "Up to 8 eV, the mean ε₂ of the transitions between bands has a local peak of 22 at 2.8 eV. It is already over 1 at 0.3 eV, the lowest energy that is looked at, so no onset is given. A clear window, in which it stays under 1 just above the plasmon, is looked for only where the plasmon lies under 5 eV.", "Between 0.5 and 5 eV, a small sphere of it in water absorbs with its most prominent peak at 1.88 eV, where its cross-section for each volume is 28 μm² per μm³ and ε is −2.8 + 7.2i. By 5 eV that cross-section has risen further, to 62. The sphere's plasmon needs ε₁ near −3.5 and a small ε₂."]}, "run_times": {"this_property": ["r²SCAN single point with independent-particle optics (4 atoms, 11×11×11 k-mesh, 54 bands, k·p interpolation between the k-points): 34 s on 4 vCPUs (AMD EPYC)."]}}